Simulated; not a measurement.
{"formula": "BaCaVO(PO4)2", "space_group": "P2_1/c", "property": "magnetic ground state among collinear orders", "method": {"name": "r²SCAN+U (U = 1 eV on V)", "program": "dft", "known_error": "On oxides and halides with a U in our tests, it told rightly whether a magnet has a net moment or is an antiferromagnet in 158 of 184, missed measured ordered moments by 0.3 μB on average, and gave an order to 10 of 11 that really have none. Its competing phases and elements may have used one too. Put on one zero, their energies agreed within 0.13 meV per atom in nine of ten, but about one magnetic run in fifty ended in another state."}, "notes": ["The moments are spins alone, and a site's is that within a sphere whose radius is about 0.4 of its atom's shortest bond.", "A label such as O7 counts that element's sites, in the structure's order.", "A U can give moments to a compound with one d electron that really has none, as it does the metal SrVO₃, and VO₂, whose ions really pair."], "caution": "Some of these results are doubtful; see the notes after them.", "values": {"magnetic_order": "ferromagnetic", "kind_of_order_is_decided_in_this_method": false, "net_moment_μB_per_formula_unit": 1.0, "magnetisation_T": 0.064, "site_moments_μB": {"V": 0.72, "O7": -0.1}}, "structure": {"cell": {"a": 7.307, "b": 7.053, "c": 14.474, "beta": 101.62}, "sites": [["Ba", "4e", 0.1211, 0.2347, 0.0718], ["Ca", "4e", 0.3114, 0.0193, 0.8395], ["V", "4e", 0.3456, 0.5155, 0.8323], ["P", "4e", 0.038, 0.7235, 0.1994], ["P", "4e", 0.3779, 0.7241, 0.9989], ["O", "4e", 0.0033, 0.6179, 0.6268], ["O", "4e", 0.1359, 0.5482, 0.1744], ["O", "4e", 0.1522, 0.7141, 0.7979], ["O", "4e", 0.1615, 0.1793, 0.2806], ["O", "4e", 0.2387, 0.5599, 0.9753], ["O", "4e", 0.2837, 0.5827, 0.4956], ["O", "4e", 0.4536, 0.5301, 0.7457], ["O", "4e", 0.4785, 0.201, 0.4076], ["O", "4e", 0.4868, 0.7208, 0.915]], "relaxed_in": "r²SCAN+U (U = 1 eV on V)", "starting_structure": "a measured one from the Crystallography Open Database"}, "ground_state": {"method": "r²SCAN+U", "program": "dft", "energy_above_hull_meV_per_atom": 0}, "notes_on_the_results": {"notes": ["The lowest orders that were compared lie within 1 meV per magnetic atom of each other, so in this method the crystal would order only below about 10 K, if at all, unless other pairs of spins couple more strongly.", "The magnetic order is undecided, since the lowest states are too close to rank with confidence. One of them has opposed spins and no net moment, and the values are for another.", "This is the lowest state found from 14 collinear starts. With the full k-points, and relaxed only where that promised a gain, the best other state, in which the share of V–V pairs that are opposed is all at 4.93 Å, none at 5.04 Å and none at 7.31 Å, lies within 0.1 meV per V of it.", "The electrons with a U may settle in several states, and this is the lowest that a search found in this cell."]}}